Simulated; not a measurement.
{"material": "an amorphous solid of 37.5% Li, 12.5% P, 50.0% S by atoms", "nominal_atomic_percent": {"Li": 37.5, "P": 12.5, "S": 50.0}, "how_its_cells_were_made": "The learned potential PET-MAD-S 1.6 cooled 6 melts of about 96 atoms (starting temperature 1900 to 2000 K) at 53 to 55 K/ps, under 1 GPa and with its pressure corrected to DFT's, to 45% of their starting temperature, and then to 300 K in a few ps. VASP, in r²SCAN+rVV10 without spin, then relaxed each glass's atoms and volume at 0 K. The melts were cooled under a load, which was chosen to bring six trial glasses near their measured densities. So fast a quench leaves more disorder than a real glass has, and the composition may really crystallise or unmix.", "cell": "Number 5 of 6. One cell's values scatter about the glass's.", "atoms_in_the_cell": {"Li": 36, "P": 12, "S": 48}, "structure": {"method": "A learned potential's quench, last relaxed in r²SCAN+rVV10 by our DFT code.", "cubic_cell_side_angstrom": 12.234, "positions_angstrom": {"Li": [[7.58, 12.16, 5.21], [3.11, 2.96, 6.84], [4.83, 7.01, 5.02], [3.46, 10.76, 7.46], [12.2, 4.81, 3.59], [12.11, 4.47, 9.35], [2.26, 8.89, 3.08], [9.03, 6.35, 6.13], [2.86, 7.31, 7.7], [4.96, 1.72, 9.85], [1.5, 9.55, 10.58], [2.72, 5.89, 3.72], [2.44, 2.51, 4.05], [9.13, 3.86, 11.78], [7.77, 0.77, 0.6], [5.71, 8.81, 2.12], [9.08, 10.44, 3.01], [9.33, 7.61, 11.75], [5.57, 5.72, 2.36], [6.01, 10.69, 10.95], [6.53, 4.21, 5.97], [10.25, 2.41, 5.9], [0.53, 11.49, 6.76], [11.93, 11.67, 3.24], [5.58, 2.39, 3.66], [11.85, 7.63, 9.05], [3.88, 5.36, 9.88], [6.97, 8.81, 5.56], [9.48, 10.3, 7.83], [8.67, 6.16, 2.57], [11.23, 8.43, 5.19], [1.2, 3.84, 12.0], [3.19, 0.64, 0.41], [11.16, 0.17, 11.78], [7.13, 4.09, 9.12], [3.26, 7.03, 0.7]], "P": [[8.88, 3.23, 3.25], [6.12, 7.65, 8.16], [0.56, 5.14, 6.51], [6.57, 6.59, 11.46], [6.54, 0.65, 7.75], [5.59, 8.28, 10.24], [12.14, 8.61, 0.8], [5.06, 11.57, 2.36], [1.67, 1.23, 9.84], [12.19, 6.37, 0.5], [3.29, 11.97, 3.82], [8.1, 1.38, 9.22]], "S": [[0.73, 6.15, 10.85], [9.93, 4.67, 4.2], [9.2, 2.77, 8.27], [8.06, 8.14, 7.75], [7.12, 6.47, 4.6], [1.89, 0.61, 2.59], [11.28, 9.12, 2.58], [0.54, 3.31, 5.56], [5.17, 5.23, 11.99], [5.61, 2.54, 7.66], [10.55, 2.14, 2.58], [1.43, 11.94, 11.15], [7.21, 2.18, 10.86], [1.39, 9.1, 8.26], [5.51, 1.16, 1.65], [1.81, 9.21, 0.77], [8.25, 11.02, 11.41], [8.16, 5.85, 10.44], [11.03, 0.14, 5.41], [11.14, 9.2, 11.37], [4.27, 4.61, 5.14], [0.87, 6.62, 5.14], [2.49, 10.44, 4.88], [9.93, 0.35, 1.72], [3.98, 3.99, 3.13], [2.0, 4.99, 7.96], [12.0, 2.07, 9.49], [1.35, 5.38, 1.65], [11.74, 9.44, 7.34], [7.7, 3.81, 1.73], [11.04, 5.57, 7.51], [2.93, 2.58, 10.79], [9.28, 11.91, 9.86], [3.6, 7.78, 10.25], [4.54, 10.47, 0.75], [10.33, 5.75, 0.77], [7.79, 2.3, 4.72], [5.3, 11.72, 8.94], [11.4, 2.62, 11.42], [7.31, 7.6, 0.86], [8.7, 7.86, 4.24], [9.61, 10.8, 5.4], [2.18, 0.81, 7.94], [5.63, 5.66, 8.0], [4.07, 7.52, 2.91], [4.85, 8.64, 6.87], [4.18, 1.0, 5.13], [6.53, 10.68, 3.49]]}}, "density": {"method": "The volume that VASP's r²SCAN+rVV10 gave after the learned potential's quench.", "known_error": "It was about 4% under the measured density in 32 chalcogenide glasses and films.", "g_per_cm3": 1.96}, "thermal_conductivity": {"method": "Calculated by the harmonic theory of Allen and Feldman, in r²SCAN+rVV10 without spin, by our plane-wave PAW DFT code. That relaxed the cell's atoms again at its volume, to 0.003 eV/Å, and found its force constants by perturbation theory, at 420 eV and Γ. They were interpolated to 4×4×4 wavevectors, with the long-ranged forces of the Born charges. A mode's diffusivity sums its couplings to the others by the heat flux, and we gave that sum's delta function a Gaussian's standard deviation of 0.83 meV, which is four spacings of the lower half of the modes. The modes have Bose–Einstein statistics, and the structure is frozen at every temperature. Anharmonicity, the long free paths of sound waves, any electrons' heat and a film's interfaces are left out.", "known_error": "It usually reads low, and it failed its check on changes. For about 35 chalcogenide glasses and films at room temperature, it gave a median of about 0.75 of the measured value, and 0.6 to 1.15 for eight in ten. Most bulk selenides read about 0.7, as did Ge₂Sb₂Te₅, the best-measured film, while one laboratory's films and two Te-rich glasses mostly read high. It followed the changes among bulk Ge–Ga–Se glasses, but among like tellurides it did worse than assuming none. Other temperatures are unchecked, and many such glasses soften or crystallise below 600 K.", "at_300_k_w_per_m_k": 0.413, "along_x_y_and_z_at_300_k_w_per_m_k": [0.432, 0.393, 0.412], "by_temperature_w_per_m_k": {"100 K": 0.284, "150 K": 0.347, "200 K": 0.381, "250 K": 0.401, "300 K": 0.413, "400 K": 0.426, "500 K": 0.432, "600 K": 0.436}}, "dielectric_response": {"method": "Perturbation theory in r²SCAN+rVV10 by our DFT code, on one shifted k-point, with the ions' part from the harmonic modes at Γ. One soft mode can dominate that part in a cell.", "known_error": "These weren't checked against measurements, and defect levels in a quenched cell's gap can inflate them. In 99 chalcogenide cells the electronic constant was a median 6% above that of a method in VASP, and the static one 9%.", "electronic_dielectric_constant": 4.51, "static_dielectric_constant": 9.7, "mean_born_charges_e": {"Li": 1.12, "P": 2.0, "S": -1.34}}, "run_times": ["r²SCAN+rVV10 relaxation, perturbation theory with a field and Allen–Feldman sums in our DFT code (96 atoms): 313 s on 16 vCPUs (AMD EPYC)."]}